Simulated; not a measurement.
{"formula": "Na2CeSbS4", "space_group": "P2/m", "property": "Mössbauer parameters", "of": {"nucleus": "121Sb"}, "method": {"name": "r²SCAN", "program": "dft", "known_error": "In our tests its isomer shifts missed 16 measured ones by 0.5 mm/s on average, and its quadrupole couplings missed 83 measured ones of various elements, three of them Sb's, by 10% in the median."}, "notes": ["The parameters are for atoms at rest. Velocities are for the γ ray of 37.13 keV. The coupling is eQVzz, for the ground level's tabulated quadrupole moment Q of −543 mb (Stone, IAEA, INDC(NDS)-0833, 2021).", "The hyperfine field rests on the calculated magnetic order, leaves out its orbital and dipolar parts, and isn't given as a value. At Sb in Pd₂MnSb it was 15% too large (Phys. Rev. C 13, OSTI 7362589).", "The isomer shift is against InSb, from the density at the nucleus by a straight line that is fitted to the measured shifts of 16 sites. In our tests that line put InSb itself at +0.47 mm/s, and not at zero. How well it ranks similar crystals hasn't been tested.", "Spin–orbit coupling is left out, which can move the gradients at and beside Ce and Sb. In our tests it moved some heavy elements' by next to nothing, and Bi's in Bi₂Se₃ by over half.", "The gradients are those of the magnetic state, whose order, uneven filling of the orbitals or slight distortion can give a site a gradient or an asymmetry that the structure's symmetry forbids.", "Where the asymmetry is near 1, the signs and Vzz's axis say little.", "The remaining notes are on the crystal's structure and ground state.", "r²SCAN leaves the 4f electron of trivalent Ce at the Fermi level, which can make an insulator a metal. A partly filled 4f shell has several states in r²SCAN, and a calculation can end in one that is up to 0.1 eV per atom above the lowest.", "Beside the open 4f shell of trivalent Ce, Eu or Yb, the gap in r²SCAN usually opens at the 4f levels, and was 4 to 8 times too narrow in our tests on five oxides.", "r²SCAN can choose the wrong magnetic order, or give one to a crystal that really has none."], "caution": "The crystal's structure or ground state is in some doubt; see the notes after the results.", "values": {"sites": {"Sb": {"isomer_shift_mm_per_s": -8.98, "quadrupole_coupling_mm_per_s": 0.56, "Vzz_1e21_V_per_m2": -1.28, "asymmetry": 0.86, "Vzz_axis": "along a", "contact_hyperfine_field_T": null}}}, "structure": {"cell": {"a": 7.037, "b": 4.072, "c": 7.071, "beta": 109.45}, "sites": [["Na", "1a", 0, 0, 0], ["Na", "1f", 0, 0.5, 0.5], ["Ce", "1e", 0.5, 0.5, 0], ["Sb", "1g", 0.5, 0, 0.5], ["S", "2m", 0.2658, 0, 0.747], ["S", "2n", 0.2675, 0.5, 0.2624]], "relaxed_in": "r²SCAN", "starting_structure": "a calculated one from the Alexandria database"}, "ground_state": {"method": "r²SCAN", "program": "dft", "energy_above_hull_meV_per_atom": 33, "magnetic_order": "antiferromagnetic", "kind_of_order_is_decided_in_this_method": false}, "notes_on_the_results": {"notes": ["At Sb the calculation gives a contact hyperfine field of zero.", "By Löwdin's projections, Sb's valence shell holds 1.94 s and 2.21 p electrons, of which the p orbital along the axis of Vzz holds 0.74 electrons, and the two across it 0.73 each on average. These counts move charge from anions to cations, so they compare only between sites with like neighbours, and to about 0.03 electron. In our tests an imbalance of under 0.2 electron followed the gradient poorly. In a few test crystals an s electron was worth about −19 mm/s of shift, and a p electron +1.", "The remaining notes are on the crystal's structure and ground state.", "The magnetic order is undecided, since the lowest states are too close to rank with confidence.", "The gap depends on the order: in r²SCAN and on the same k-points, another state, with a net moment of 1.0 μB per formula unit, has a gap that is 0.06 eV narrower."]}, "run_times": {"this_property": ["r²SCAN single point with electric field gradients (16 atoms, 120 k-points, spin-polarised): 24 s on 16 vCPUs (AMD EPYC).", "r²SCAN single point (16 atoms, 120 k-points, spin-polarised): 25 s on 16 vCPUs (AMD EPYC).", "Together these used 13 vCPU-minutes."]}}